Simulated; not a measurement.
{"title": "Co-reactant's ligand exchange, on α-cristobalite SiO₂(101) with 4.9 single silanols per nm²: first V(NMe₂)₄ binds at O–H and loses NMe₂ as HNMe₂; and in this step H₂O replaces the grafted group's NMe₂ with OH, releasing HNMe₂", "sort": "co-reactant's ligand exchange", "process": "Steps of this sort occur in a co-reactant's half-cycle of atomic layer deposition. These molecules and this surface are one of many combinations that were calculated for comparison, and need not be a working process.", "equation": "O–V(NMe₂)₃* + H₂O → O–V(NMe₂)₂(OH)* + HNMe₂", "notation": "A star marks what is bound to the surface. The atoms before a grafted atom count the surface's hydrogens that its ligands have taken, and it may be bonded to more. NMe₂ is dimethylamido.", "surface": "α-cristobalite SiO₂(101) with 4.9 single silanols per nm², carrying the product of O–H* + V(NMe₂)₄ → O–V(NMe₂)₃* + HNMe₂. As first prepared, its V atom was bonded to one O of the face's own", "molecules": ["V(NMe₂)₄, tetrakis(dimethylamido)vanadium", "H₂O, water", "HNMe₂, dimethylamine"], "series": [{"series": "on α-cristobalite SiO₂(101) with 4.9 single silanols per nm²: first M(NMe₂)₄ binds at O–H and loses NMe₂ as HNMe₂; and in this step H₂O replaces the grafted group's NMe₂ with OH, releasing HNMe₂", "what_changes": "the central atom M", "here": "V"}, {"series": "on α-cristobalite SiO₂(101) with 4.9 single silanols per nm²: first VL₄ binds at O–H and loses L as HL; and in this step H₂O replaces the grafted group's L with OH, releasing HL", "what_changes": "the ligand L", "here": "NMe₂"}, {"series": "on α-cristobalite SiO₂(101) with 4.9 single silanols per nm²: first V(NMe₂)₄ binds at O–H and loses NMe₂ as HNMe₂; and in this step HY replaces the grafted group's NMe₂ with Y, releasing HNMe₂", "what_changes": "the molecule HY", "here": "H₂O"}, {"series": "on α-cristobalite SiO₂(101) with 4.9 single silanols per nm²: first V(NMe₂)₄ binds at O–H and loses NMe₂ as HNMe₂; and in this step H₂O replaces the grafted group's NMe₂ with OH, releasing HNMe₂, with or without a helper, whose own adsorption counts in energies from the gas", "what_changes": "the helping molecule", "here": "none"}], "method": {"slab": "The slab was cut from the bulk crystal, with two sheets of tetrahedra. Its lowest layers are held at the bulk's places, and their cut bonds are capped with H. Its top was annealed with the learned potential PET-MAD-S 1.6, and r²SCAN+rVV10 then chose among several forms. The cell has r²SCAN+rVV10's own lattice constants. For this record DFT relaxed all but the 40 held atoms of the slab's 139 (VSi₃₂C₆H₃₃N₃O₆₄), in a periodic cell of 12.86 by 12.86 Å at 99° (1.63 nm²) that is 25 Å high.", "dft": "Plane-wave PAW DFT in our DFT code, with a cutoff of 540 eV (around which the plane waves fade out), the Γ point alone, Gaussian smearing of 0.01 eV and a dipole correction. Each gas is one molecule in a box, at the same cutoff. Structures were converged on r²SCAN+rVV10's own forces, to 0.03 eV/Å unless a doubt says otherwise, by our optimiser, in which a learned potential only chooses the next point. Each energy is then a single point with a search for lower electronic states, magnetic ones included. The values in HSE06-D3(BJ), rev-vdW-DF2, RPBE and ωB97M-V are such single points on r²SCAN+rVV10's structures, and not those methods' own minima or saddles. RPBE has no dispersion term, so can put a state that dispersion binds, as it does a large adsorbed molecule, far too high.", "search": "Paths were searched with the potential PET-MAD (PET-MAD-S 1.6, learned from r²SCAN without spin), with D3(BJ) added. From 8 choices of reacting atoms it relaxed 217 poses with the bonds half made, tried to climb from 32 of them to saddles, and drove the bonds from 20 other starts, and found 42 paths, repeats included. The choices were of these sorts: at the grafted V, with the molecule's hydrogen going straight to the NMe₂; at the grafted V, with the molecule's proton passed on by an OH bonded to one Si. A second learned potential made 156 further searches for saddles and relaxed 200 poses of the adsorbed gas. The path that is given began as the second potential's proposal. 5 of the lowest paths were then tried in DFT. The record gives one that runs downhill from the gas if there is one, and otherwise the lowest, preferring those without side reactions. Each saddle has a negative curvature in DFT, and was followed down on both sides. A lower path, or another reaction altogether, may exist. Any barrier between the gas and the path's start wasn't searched for in DFT.", "clusters": "A value “on a cluster” is the slab's in ωB97M-V, plus the named method's less ωB97M-V's on C2H17N3O3SiV, which is cut from each structure around the reacting atoms, with H on its 8 cut bonds. A gas is its own cluster. Those runs are our DFT code's, all-electron and scalar-relativistic, with the functionals in x2c-TZVPPall with added diffuse functions, and with no counterpoise correction. CCSD(T) is on restricted Hartree–Fock orbitals, with a frozen core and frozen natural orbitals, in x2c-TZVPPall, and MP2 adds the step to x2c-QZVPPall with diffuse functions, without extrapolating. Whatever the cluster leaves out, such as most of a molecule's binding by dispersion, stays the hybrid's. As a test of the cut, the change from r²SCAN+rVV10 to ωB97M-V in the barrier differs by 0.02 eV between cluster and slab, or 9% of that value.", "zero_point_terms": "They are harmonic, from the vibrations of 19 atoms at and around the reacting bonds, with all the others held. Each is for r²SCAN+rVV10's own states, and needn't suit a method whose value is between others."}, "known_errors": ["This sort of step missed our check against measurements. Against 4 measured apparent activation energies, of silanes with silica's OH and of water with Al–CH₃, with zero-point terms added, r²SCAN+rVV10 was off by 0.27 eV on average (31% of their mean size), and too low in 2. On the same structures the error was 0.26 eV (30%) in HSE06-D3(BJ), 0.28 eV (33%) in rev-vdW-DF2, 0.48 eV (56%) in RPBE. Of 5 differences over 0.3 eV between those cases, r²SCAN+rVV10 had the right sign in 3, and was off by 0.45 eV (55%) on average. One reference was measured in supercritical CO₂, and one is our slope through two measured rates. No barrier of a metal precursor, or on a nitride, was checked. As a rough test of energies, one molecule's ligand exchanges in r²SCAN+rVV10 released this share of a whole cycle's measured heat, which includes the film's condensation: 72% for Al₂O₃.", "In 97 random steps of this kind, searched with one potential, a second search with twice the tries found a path more than 0.1 eV lower, or one with no barrier, in 16, where barriers averaged 0.9 eV. Three slower ones hadn't ended, and neither search can find a mechanism that wasn't among its routes.", "On our structures, mostly of non-metals, VASP's single points repeated 133 of r²SCAN+rVV10's barriers to 0.008 eV on average (1% of their mean size), and 159 reaction energies to 0.012 eV (1%). A finer k-mesh moved such values by under 0.01 eV on average (under 1%), and by 0.17 eV at most.", "Energies are electronic ones, extrapolated to no smearing, with no zero-point, thermal or entropy terms and no spin–orbit coupling. They hold for this slab and coverage, and the slab's size wasn't varied for this case."], "doubts": ["Some of these results are doubtful; see the notes after them."], "reacting_bonds": {"site_and_mechanism": "at the grafted V, with the molecule's proton passed on by an OH bonded to one Si", "bonds_to_form": ["V112–O140", "H141–O105", "H109–N132"], "bonds_to_break": ["O140–H141", "O105–H109"], "bonds_free_to_break_or_stay": ["V112–N132"]}, "outcome": "One saddle was found on the path. The path's largest rise is from the path's end to the products apart.", "values": [{"quantity": "barrier", "definition": "The energy of the saddle less that of the adsorbed complex. The path itself starts 0.20 eV above the latter, and no barrier between those two was calculated.", "eV": {"r²SCAN+rVV10": 0.28, "CCSD(T) on a cluster": 0.33, "HSE06-D3(BJ)": 0.37, "rev-vdW-DF2": 0.33, "RPBE": 0.46, "ωB97M-V": 0.34}, "agreement": "The slab's 4 methods with dispersion span 0.09 eV, or 32% of r²SCAN+rVV10's value.", "zero_point_term_to_add_eV": {"r²SCAN+rVV10": -0.04}}, {"quantity": "saddle's energy from the gas", "definition": "The energy of the saddle less that of the reactants apart. It's negative where the saddle lies below the gas's level.", "eV": {"r²SCAN+rVV10": -0.35, "CCSD(T) on a cluster": -0.21, "HSE06-D3(BJ)": -0.16, "rev-vdW-DF2": -0.19, "RPBE": 0.39, "ωB97M-V": -0.18}, "agreement": "The slab's 4 methods with dispersion agree on the sign, and span 0.19 eV, or 54% of r²SCAN+rVV10's value. RPBE, without dispersion, has the opposite sign to r²SCAN+rVV10.", "zero_point_term_to_add_eV": {"r²SCAN+rVV10": 0.09}}, {"quantity": "reverse barrier", "definition": "The energy of the saddle less that of the path's end.", "eV": {"r²SCAN+rVV10": 0.57, "CCSD(T) on a cluster": 0.64, "HSE06-D3(BJ)": 0.58, "rev-vdW-DF2": 0.56, "RPBE": 0.56, "ωB97M-V": 0.63}, "agreement": "The slab's 4 methods with dispersion span 0.07 eV, or 12% of r²SCAN+rVV10's value.", "zero_point_term_to_add_eV": {"r²SCAN+rVV10": -0.12}}, {"quantity": "largest rise", "definition": "Each method's own largest rise from one state to a later one, between the reactants and the products, among the states that it calculated. In r²SCAN+rVV10 it's from the path's end to the products apart.", "eV": {"r²SCAN+rVV10": 0.73, "CCSD(T) on a cluster": 0.8, "HSE06-D3(BJ)": 0.61, "rev-vdW-DF2": 0.63, "RPBE": 0.46, "ωB97M-V": 0.64}, "agreement": "The slab's 4 methods with dispersion span 0.12 eV, or 16% of r²SCAN+rVV10's value.", "zero_point_term_to_add_eV": {"r²SCAN+rVV10": -0.11}}, {"quantity": "adsorption energy", "definition": "The energy of the adsorbed complex less that of the reactants apart. It's negative where the gas binds, before it reacts. Only places near the reacting sites were searched.", "eV": {"r²SCAN+rVV10": -0.62, "CCSD(T) on a cluster": -0.54, "HSE06-D3(BJ)": -0.53, "rev-vdW-DF2": -0.52, "RPBE": -0.08, "ωB97M-V": -0.53}, "agreement": "The slab's 4 methods with dispersion agree on the sign, and span 0.10 eV, or 16% of r²SCAN+rVV10's value. RPBE, without dispersion, has the same sign as r²SCAN+rVV10.", "zero_point_term_to_add_eV": {"r²SCAN+rVV10": 0.13}}, {"quantity": "reaction energy", "definition": "The energy of the products apart less that of the reactants apart. It's negative where the step releases energy. The surface after was relaxed from this path's end, and may not be in its lowest form.", "eV": {"r²SCAN+rVV10": -0.19, "CCSD(T) on a cluster": -0.05, "HSE06-D3(BJ)": -0.14, "rev-vdW-DF2": -0.12, "RPBE": -0.44, "ωB97M-V": -0.18}, "agreement": "The slab's 4 methods with dispersion agree on the sign, and span 0.07 eV, or 37% of r²SCAN+rVV10's value. RPBE, without dispersion, has the same sign as r²SCAN+rVV10.", "zero_point_term_to_add_eV": {"r²SCAN+rVV10": 0.1}}, {"quantity": "reaction energy to the lowest product found", "definition": "The same equation's energy, to the lowest product of a separate search over sites and conformers, which a learned potential proposed and DFT relaxed. No path to that product was calculated. This case's series take this value. Its route or site, before it relaxed: at the grafted V, with the molecule's proton passed on by an OH bonded to one Si. In it O105 is bonded to H141 and Si82; V112 is bonded to O98, N123, N132 and O140; O140 is bonded to H142 and V112; H141 is bonded to O105.", "eV": {"r²SCAN+rVV10": -0.4, "HSE06-D3(BJ)": -0.39, "rev-vdW-DF2": -0.35, "RPBE": -0.78, "ωB97M-V": -0.41}, "agreement": "The slab's 4 methods with dispersion agree on the sign, and span 0.06 eV, or 15% of r²SCAN+rVV10's value. RPBE, without dispersion, has the same sign as r²SCAN+rVV10."}, {"quantity": "reaction energy before anything leaves", "definition": "The energy of the path's end less that of the reactants apart.", "eV": {"r²SCAN+rVV10": -0.91, "CCSD(T) on a cluster": -0.85, "HSE06-D3(BJ)": -0.74, "rev-vdW-DF2": -0.75, "RPBE": -0.17, "ωB97M-V": -0.82}, "agreement": "The slab's 4 methods with dispersion agree on the sign, and span 0.17 eV, or 19% of r²SCAN+rVV10's value. RPBE, without dispersion, has the same sign as r²SCAN+rVV10.", "zero_point_term_to_add_eV": {"r²SCAN+rVV10": 0.21}}, {"quantity": "desorption energy of what leaves", "definition": "The energy of the products apart less that of the path's end. It includes the surface's relaxation afterwards, and no barrier to it was searched for.", "eV": {"r²SCAN+rVV10": 0.73, "CCSD(T) on a cluster": 0.8, "HSE06-D3(BJ)": 0.61, "rev-vdW-DF2": 0.63, "RPBE": -0.27, "ωB97M-V": 0.64}, "agreement": "The slab's 4 methods with dispersion agree on the sign, and span 0.12 eV, or 16% of r²SCAN+rVV10's value. RPBE, without dispersion, has the opposite sign to r²SCAN+rVV10.", "zero_point_term_to_add_eV": {"r²SCAN+rVV10": -0.11}}], "rate_constants": {"about": "log₁₀ of rates in s⁻¹ over one saddle at one site, by harmonic transition-state theory. Each takes its method's energies, and r²SCAN+rVV10's quantum vibrations of the atoms that the zero-point terms cover, with those under 50 cm⁻¹ raised to that. The spread is that of the methods with dispersion. It isn't the whole error, since tunnelling, other paths, anharmonic motion and the other atoms' entropy are left out. None is given where a barrier is too low for the theory, or from a molecule that the method binds by under 3kT. They haven't been checked against measurements, and aren't rates of growth or etching.", "tables": [{"of": "From the gas over the saddle. It's for a free site and an ideal gas at 1 Torr, and holds while adsorbed molecules mostly desorb again. None is given where they would mostly fill the site. The products lie above this saddle, so the whole step can be far slower.", "rates": [{"celsius": 100, "log10_per_second": {"r²SCAN+rVV10": null, "CCSD(T) on a cluster": 3.3, "HSE06-D3(BJ)": 2.7, "rev-vdW-DF2": 3.0, "RPBE": -4.8, "ωB97M-V": 3.0}}, {"celsius": 200, "log10_per_second": {"r²SCAN+rVV10": 4.3, "CCSD(T) on a cluster": 2.8, "HSE06-D3(BJ)": 2.3, "rev-vdW-DF2": 2.6, "RPBE": -3.6, "ωB97M-V": 2.5}, "spread_in_decades": 2.0}, {"celsius": 300, "log10_per_second": {"r²SCAN+rVV10": 3.7, "CCSD(T) on a cluster": 2.5, "HSE06-D3(BJ)": 2.1, "rev-vdW-DF2": 2.3, "RPBE": -2.8, "ωB97M-V": 2.3}, "spread_in_decades": 1.6}, {"celsius": 400, "log10_per_second": {"r²SCAN+rVV10": 3.3, "CCSD(T) on a cluster": 2.3, "HSE06-D3(BJ)": 1.9, "rev-vdW-DF2": 2.1, "RPBE": -2.2, "ωB97M-V": 2.1}, "spread_in_decades": 1.4}]}, {"of": "From the adsorbed complex over the saddle. The molecule can desorb instead, so this doesn't rank gases by how readily they react. The products lie above this saddle, so the whole step can be far slower.", "rates": [{"celsius": 100, "log10_per_second": {"r²SCAN+rVV10": 8.9, "CCSD(T) on a cluster": 8.2, "HSE06-D3(BJ)": 7.7, "rev-vdW-DF2": 8.2, "RPBE": null, "ωB97M-V": 8.0}, "spread_in_decades": 1.2}, {"celsius": 200, "log10_per_second": {"r²SCAN+rVV10": 9.6, "CCSD(T) on a cluster": 9.0, "HSE06-D3(BJ)": 8.6, "rev-vdW-DF2": 9.0, "RPBE": null, "ωB97M-V": 8.8}, "spread_in_decades": 1.0}, {"celsius": 300, "log10_per_second": {"r²SCAN+rVV10": 10.0, "CCSD(T) on a cluster": 9.5, "HSE06-D3(BJ)": 9.2, "rev-vdW-DF2": 9.5, "RPBE": null, "ωB97M-V": 9.4}, "spread_in_decades": 0.8}, {"celsius": 400, "log10_per_second": {"r²SCAN+rVV10": 10.3, "CCSD(T) on a cluster": 9.9, "HSE06-D3(BJ)": 9.6, "rev-vdW-DF2": 9.9, "RPBE": null, "ωB97M-V": 9.8}, "spread_in_decades": 0.7}]}, {"of": "Backwards from the path's end over the saddle. The molecule can desorb instead, so this doesn't rank gases by how readily they react.", "rates": [{"celsius": 100, "log10_per_second": {"r²SCAN+rVV10": 6.3, "CCSD(T) on a cluster": 5.3, "HSE06-D3(BJ)": 6.1, "rev-vdW-DF2": 6.4, "RPBE": null, "ωB97M-V": 5.4}, "spread_in_decades": 1.1}, {"celsius": 200, "log10_per_second": {"r²SCAN+rVV10": 7.6, "CCSD(T) on a cluster": 6.8, "HSE06-D3(BJ)": 7.5, "rev-vdW-DF2": 7.7, "RPBE": null, "ωB97M-V": 6.9}, "spread_in_decades": 0.9}, {"celsius": 300, "log10_per_second": {"r²SCAN+rVV10": 8.5, "CCSD(T) on a cluster": 7.9, "HSE06-D3(BJ)": 8.4, "rev-vdW-DF2": 8.6, "RPBE": null, "ωB97M-V": 7.9}, "spread_in_decades": 0.7}, {"celsius": 400, "log10_per_second": {"r²SCAN+rVV10": 9.1, "CCSD(T) on a cluster": 8.6, "HSE06-D3(BJ)": 9.1, "rev-vdW-DF2": 9.2, "RPBE": null, "ωB97M-V": 8.7}, "spread_in_decades": 0.6}]}]}, "states": {"about": "All of these are r²SCAN+rVV10's, unless a key names another method. An atom's number is its place in the cell, and a bonded neighbour is any atom within about 1.3 times the sum of the covalent radii, which at a saddle can be a mere contact. Energies count from the surface before the step, with any arriving gas far away. An imaginary wavenumber is from DFT's curvature along a direction that the optimiser's model gave, so its size is a lower limit. Stiff vibrations are the harmonic ones above 1300 cm⁻¹, of the atoms around the reacting bonds alone. Atoms' moments are Hirshfeld's. A slab's gap and edges are those of the whole thin slab at its k-points, surface states and underside included, so they aren't the material's own. Where a molecule has no bound empty level, its LUMO is a state of its box. The dipole is the whole cell's, and is positive where its positive end is on top.", "in_order": [{"state": "the surface before the step", "is": "a minimum", "lengths_Å": {"H109–N132": 1.75, "O105–H109": 1.0, "V112–N132": 1.9}, "bonded_neighbours_Å": {"O105": "H109 1.00, Si82 1.61", "H109": "O105 1.00", "V112": "O98 1.83, N114 1.84, N123 1.84, N132 1.90", "N132": "C133 1.45, C131 1.46, V112 1.90"}, "bader_charges_e": {"O105": -1.51, "H109": 0.64, "V112": 1.95, "N132": -1.19}, "moments_muB": {"cell": 1.0, "V112": 1.02}, "gap_eV": {"r²SCAN+rVV10": 2.07, "HSE06-D3(BJ)": 3.87}, "band_edges_from_the_vacuum_eV": {"r²SCAN+rVV10": {"highest_filled": -4.33, "lowest_empty": -2.26}, "HSE06-D3(BJ)": {"highest_filled": -5.68, "lowest_empty": -1.81}}, "dipole_e_Å": 0.55}, {"state": "the arriving gas", "is": "a molecule of H₂O", "lengths_Å": {"O140–H141": 0.96}, "stiff_vibrations_per_cm": [1642, 3811, 3913], "bonded_neighbours_Å": {"O140": "H141 0.96, H142 0.96", "H141": "O140 0.96"}, "bader_charges_e": {"O140": -1.13, "H141": 0.57}, "homo_lumo_gap_eV": {"r²SCAN+rVV10": 7.22, "HSE06-D3(BJ)": 7.97}}, {"state": "the adsorbed complex", "is": "a minimum off the path, the lowest that was found with the gas whole, which may lie at another site", "energy_eV": -0.62, "lengths_Å": {"O140–H141": 1.0, "H141–N132": 1.78, "O140–H109": 1.72}, "bonded_neighbours_Å": {"H109": "O105 0.98", "N132": "C133 1.45, C131 1.46, V112 1.89", "O140": "H142 0.97, H141 1.00", "H141": "O140 1.00"}, "bader_charges_e": {"H109": 0.65, "N132": -1.18, "O140": -1.23, "H141": 0.61, "sum over the atoms from the gas": -0.02}, "moments_muB": {"cell": 1.0, "V112": 1.04}, "gap_eV": {"r²SCAN+rVV10": 2.12, "HSE06-D3(BJ)": 3.92}, "dipole_e_Å": 0.59}, {"state": "the path's start", "is": "a minimum", "energy_eV": -0.42, "lengths_Å": {"V112–O140": 2.31, "H141–O105": 1.73, "H109–N132": 3.1, "O140–H141": 0.98, "O105–H109": 0.96, "V112–N132": 1.89}}, {"state": "the saddle", "is": "a saddle", "energy_eV": -0.35, "lengths_Å": {"V112–O140": 2.26, "H141–O105": 1.6, "H109–N132": 1.51, "O140–H141": 1.0, "O105–H109": 1.07, "V112–N132": 1.98}, "angles_deg": {"H141–O140–V112": 103, "N132–V112–O140": 81, "O140–H141–O105": 165, "H109–O105–H141": 79, "O105–H109–N132": 161, "V112–N132–H109": 104}, "imaginary_wavenumber_per_cm": 202, "bonded_neighbours_Å": {"O105": "H109 1.07, Si82 1.60", "H109": "O105 1.07", "V112": "N123 1.85, N114 1.87, N132 1.98, O98 1.87, O140 2.26", "N132": "C133 1.46, C131 1.46, V112 1.98", "O140": "H142 0.97, H141 1.00, V112 2.26", "H141": "O140 1.00"}, "bader_charges_e": {"O105": -1.51, "H109": 0.61, "V112": 1.98, "N132": -1.19, "O140": -1.25, "H141": 0.64}, "moments_muB": {"cell": 1.0, "V112": 1.07}, "gap_eV": {"r²SCAN+rVV10": 1.73, "HSE06-D3(BJ)": 3.36}, "dipole_e_Å": 0.57}, {"state": "the path's end", "is": "a minimum", "energy_eV": -0.91, "lengths_Å": {"V112–O140": 2.05, "H141–O105": 1.03, "H109–N132": 1.02, "O140–H141": 1.49, "O105–H109": 1.98, "V112–N132": 2.15}, "bonded_neighbours_Å": {"O105": "H141 1.03, Si82 1.61", "H109": "N132 1.02", "V112": "O98 1.84, O140 2.05, N114 1.85, N123 1.88, N132 2.15", "N132": "H109 1.02, C133 1.47, C131 1.47, V112 2.15", "O140": "H142 0.97, V112 2.05", "H141": "O105 1.03"}, "bader_charges_e": {"O105": -1.52, "H109": 0.44, "V112": 2.0, "N132": -1.12, "O140": -1.25, "H141": 0.64}, "moments_muB": {"cell": 1.0, "V112": 1.11}, "gap_eV": {"r²SCAN+rVV10": 1.53, "HSE06-D3(BJ)": 3.4}, "dipole_e_Å": 0.9}, {"state": "the surface after the step", "is": "a minimum", "lengths_Å": {"V112–O140": 1.88, "H141–O105": 0.98, "O140–H141": 1.81}, "stiff_vibrations_per_cm": [3427, 3584], "bonded_neighbours_Å": {"O105": "H141 0.98, Si82 1.61", "V112": "N123 1.82, N114 1.83, O98 1.83, O140 1.88", "O140": "H142 0.97, V112 1.88", "H141": "O105 0.98"}, "bader_charges_e": {"O105": -1.49, "V112": 1.99, "O140": -1.22, "H141": 0.64}, "moments_muB": {"cell": 1.0, "V112": 1.02}, "gap_eV": {"r²SCAN+rVV10": 1.7, "HSE06-D3(BJ)": 3.61}, "band_edges_from_the_vacuum_eV": {"r²SCAN+rVV10": {"highest_filled": -4.55, "lowest_empty": -2.85}, "HSE06-D3(BJ)": {"highest_filled": -5.97, "lowest_empty": -2.37}}, "dipole_e_Å": 0.44}, {"state": "the leaving gas", "is": "a molecule of C₂H₇N", "lengths_Å": {"H109–N132": 1.01}, "bonded_neighbours_Å": {"H109": "N132 1.01", "N132": "H109 1.01, C131 1.45, C133 1.45"}, "bader_charges_e": {"H109": 0.34, "N132": -1.03}, "homo_lumo_gap_eV": {"r²SCAN+rVV10": 5.15, "HSE06-D3(BJ)": 5.6}}]}, "structures": {"about": "Positions in Å of the reacting groups and the atoms that hold them, with the vacuum along +z. The slab is periodic in its plane, so two bonded atoms may be printed a cell apart. The minima and saddles are r²SCAN+rVV10's.", "the path's start": "Si82 3.45 2.77 12.76; O98 3.45 -1.47 13.89; O105 3.31 2.13 14.27; H109 4.13 1.81 14.66; V112 2.84 -1.54 15.71; N114 1.23 -2.45 15.92; N123 3.99 -2.88 16.29; C131 4.76 -0.08 17.40; N132 3.40 -0.19 16.91; C133 2.55 0.82 17.51; H134 5.41 -0.82 16.95; H135 4.80 -0.19 18.50; H136 5.18 0.92 17.18; H137 1.51 0.68 17.22; H138 2.86 1.83 17.22; H139 2.61 0.76 18.60; O140 1.53 0.17 14.88; H141 2.20 0.87 14.70; H142 1.36 -0.21 14.01", "the saddle": "Si82 3.46 2.74 12.85; O98 3.33 -1.49 13.90; O105 3.20 2.18 14.33; H109 3.68 1.53 15.03; V112 3.11 -1.09 15.72; N114 1.65 -1.88 16.58; N123 4.37 -2.25 16.41; C131 5.33 0.73 16.49; N132 3.90 0.65 16.24; C133 3.16 1.42 17.24; H134 5.89 0.15 15.76; H135 5.59 0.35 17.49; H136 5.67 1.77 16.43; H137 2.09 1.40 17.03; H138 3.48 2.47 17.22; H139 3.33 1.04 18.25; O140 1.53 0.29 14.85; H141 2.07 1.07 14.54; H142 1.32 -0.19 14.03", "the path's end": "Si82 3.46 2.79 12.85; O98 3.26 -1.59 13.87; O105 3.33 2.22 14.35; H109 3.73 1.05 15.90; V112 2.73 -1.28 15.61; N114 1.11 -2.05 16.09; N123 3.81 -2.59 16.41; C131 5.11 0.11 17.04; N132 3.71 0.33 16.63; C133 2.88 0.85 17.73; H134 5.68 -0.26 16.18; H135 5.14 -0.64 17.83; H136 5.55 1.04 17.40; H137 1.89 1.10 17.35; H138 3.33 1.75 18.17; H139 2.79 0.09 18.50; O140 1.74 0.34 14.82; H141 2.63 1.50 14.49; H142 1.63 -0.02 13.93"}, "notes_on_the_results": {"doubts": ["The path was built on another form of the surface, to which the potential relaxed it. In DFT that lies 0.25 eV above the prepared one, whose place it takes as the reference.", "The search met a form of the surface 0.25 eV below the one that it began from, and energies count from the lower. A state that doesn't share that form may be too high by about as much."]}, "run_times": ["search for the lowest product with the learned potential PET-MAD and D3(BJ), 2 runs (142 to 149 atoms): 786 to 901 s each on 16 vCPUs (AMD EPYC).", "first guesses at the step's saddles with the learned potential PET-MAD and D3(BJ), 2 runs (142 to 149 atoms): 695 to 775 s each on 16 vCPUs (AMD EPYC, Intel Xeon).", "relaxations with a learned potential, and not DFT, 3 runs (132 to 142 atoms): 43 to 61 s each on one shared H100.", "checks of the proposed structures with the learned potential PET-MAD and D3(BJ), 3 runs (142 to 149 atoms): 156 to 1,185 s each on 8 vCPUs (AMD EPYC).", "r²SCAN+rVV10 relaxation in our DFT code, with the learned potential PET-MAD choosing the steps, 18 runs (112 to 142 atoms): 32 to 936 s each on 16 vCPUs (AMD EPYC, Intel Xeon).", "r²SCAN+rVV10 single point in our DFT code, with a search for lower electronic states, 21 runs (112 to 142 atoms): 43 to 332 s each on 16 vCPUs (AMD EPYC, Intel Xeon).", "r²SCAN+rVV10 relaxation of a molecule in our DFT code, with the learned potential PET-MAD choosing the steps (37 atoms): 138 s on 16 vCPUs (AMD EPYC).", "r²SCAN+rVV10 single point of a molecule in our DFT code, with a search for lower electronic states (37 atoms): 164 s on 16 vCPUs (Intel Xeon).", "search for the step's paths with the learned potential PET-MAD and D3(BJ) (142 atoms): 5,248 s on 16 vCPUs (Intel Xeon).", "searches for saddles and their ends with a learned potential, and not DFT, 3 runs (142 atoms): 17 to 276 s each on one shared H100.", "turning groups about their bonds, with no energies: 3 s on 4 vCPUs (AMD EPYC).", "r²SCAN+rVV10 relaxation of a molecule in our DFT code, with the learned potential PET-MAD choosing the steps, 3 runs (3 to 10 atoms): 12 to 25 s each on 8 vCPUs (AMD EPYC).", "r²SCAN+rVV10 single point of a molecule in our DFT code, with a search for lower electronic states, 3 runs (3 to 10 atoms): 15 to 34 s each on 8 vCPUs (AMD EPYC, Intel Xeon).", "r²SCAN+rVV10 search for saddles and their ends in our DFT code, with the learned potential PET-MAD choosing the steps (142 atoms): 3,825 s on 16 vCPUs (Intel Xeon).", "rev-vdW-DF2 single point in our DFT code, with a search for lower electronic states, 2 runs (132 to 139 atoms): 98 to 241 s each on 16 vCPUs (AMD EPYC, Intel Xeon).", "RPBE single point in our DFT code, with a search for lower electronic states, 2 runs (132 to 139 atoms): 54 to 70 s each on 16 vCPUs (AMD EPYC, Intel Xeon).", "HSE06-D3(BJ) single point in our DFT code, with a search for lower electronic states, 2 runs (132 to 139 atoms): 17 to 18 s each on one H100.", "ωB97M-V single point in our DFT code, with a search for lower electronic states, 2 runs (132 to 139 atoms): 41 to 48 s each on one H100.", "rev-vdW-DF2 single point of a molecule in our DFT code, with a search for lower electronic states, 2 runs (3 to 10 atoms): 11 to 25 s each on 8 vCPUs (AMD EPYC, AMD EPYC 9755).", "RPBE single point of a molecule in our DFT code, with a search for lower electronic states, 2 runs (3 to 10 atoms): 6 to 29 s each on 8 vCPUs (AMD EPYC, Intel Xeon).", "HSE06-D3(BJ) single point of a molecule in our DFT code, with a search for lower electronic states, 2 runs (3 to 10 atoms): 12 to 25 s each on 8 vCPUs (AMD EPYC, AMD EPYC 9755).", "ωB97M-V single point of a molecule in our DFT code, with a search for lower electronic states, 2 runs (3 to 10 atoms): 34 to 132 s each on 8 vCPUs (AMD EPYC, Intel Xeon).", "rev-vdW-DF2 single points on 4 structures in our DFT code, with a search for lower electronic states (142 atoms): 945 s on 16 vCPUs (Intel Xeon).", "RPBE single points on 4 structures in our DFT code, with a search for lower electronic states (142 atoms): 323 s on 16 vCPUs (Intel Xeon).", "HSE06-D3(BJ) single points on 4 structures in our DFT code, with a search for lower electronic states (142 atoms): 96 s on one H100.", "ωB97M-V single points on 4 structures in our DFT code, with a search for lower electronic states (142 atoms): 205 s on one H100.", "r²SCAN+rVV10 force constants by finite differences in our DFT code, 5 runs (132 to 142 atoms): 1,361 to 5,658 s each on 16 vCPUs (AMD EPYC, Intel Xeon).", "r²SCAN+rVV10 force constants by finite differences in our DFT code, 2 runs (3 to 10 atoms): 35 to 309 s each on 8 vCPUs (AMD EPYC, AMD EPYC 9755).", "single points of a molecule or a capped cluster in HSE06-D3(BJ), ωB97M-V, r²SCAN+rVV10, in a triple-zeta basis, in our DFT code, 7 runs (3 to 27 atoms): 4 to 240 s each on 8 vCPUs (AMD EPYC, AMD EPYC 9755).", "CCSD(T) of a molecule or a capped cluster in a triple-zeta basis, with MP2 in a quadruple-zeta one, in our DFT code, 4 runs (24 to 27 atoms): 1,060 to 1,790 s each on 32 vCPUs (AMD EPYC, Intel Xeon).", "CCSD(T) of a molecule or a capped cluster in a triple-zeta basis, with MP2 in a quadruple-zeta one, in our DFT code, 2 runs (3 to 10 atoms): 4 to 12 s each on 8 vCPUs (AMD EPYC, AMD EPYC 9755).", "CCSD(T) of a molecule or a capped cluster in a triple-zeta basis, with MP2 in a quadruple-zeta one, in our DFT code (17 atoms): 347 s on 16 vCPUs (AMD EPYC)."]}